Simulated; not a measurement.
{"formula": "C18H28MnN6O2S2", "space_group": "P-1", "property": "Bader charges", "method": {"name": "r²SCAN+rVV10, with Bader's analysis of the density", "program": "our DFT code", "known_error": "In our tests on over 100 crystals, our DFT code's and VASP's mean charges of an element differed by 0.01 e in the median, and by about 0.3 e at most, in perchlorates, where our DFT code's match a calculation with all the electrons."}, "notes": ["Sites are numbered by element in the order of the structure's list, and are given only where an element's atoms differ by 0.05 e or more.", "A Bader charge is not an oxidation state: in a salt it's usually smaller, and in an alloy it also counts how the atoms share the space.", "Our own script averages the atoms' charges, and gives any maximum of the density on a bond between two like atoms of a non-metal or metalloid to those atoms.", "The remaining notes are on the crystal's structure and ground state.", "Without a U, the gap in r²SCAN+rVV10 of a compound with moments on an open d shell can be several times too narrow.", "r²SCAN+rVV10 can choose the wrong magnetic order, or give one to a crystal that really has none."], "caution": "The crystal's structure or ground state is in some doubt; see the notes after the results.", "structure": {"cell": {"a": 6.968, "b": 8.24, "c": 10.097, "alpha": 75.68, "beta": 84.12, "gamma": 77.88}, "sites": [["N", "2i", 0.0862, 0.2135, 0.8402], ["N", "2i", 0.1334, 0.0751, 0.1519], ["N", "2i", 0.2279, 0.63, 0.5422], ["H", "2i", -0.0031, 0.3803, 0.9659], ["H", "2i", 0.0059, 0.8437, 0.5587], ["H", "2i", 0.0694, 0.6335, 0.7984], ["H", "2i", 0.1812, 0.0724, 0.695], ["H", "2i", 0.18, 0.5748, 0.3555], ["H", "2i", 0.2391, 0.8881, 0.4859], ["H", "2i", 0.274, 0.3048, 0.5164], ["H", "2i", 0.2063, 0.8065, 0.6637], ["H", "2i", 0.3238, 0.7323, 0.3439], ["H", "2i", 0.3516, 0.6343, 0.1313], ["H", "2i", 0.3584, 0.8507, 0.8697], ["H", "2i", 0.4256, 0.5137, 0.4048], ["H", "2i", 0.4797, 0.807, 0.1044], ["H", "2i", 0.4528, 0.3487, 0.9957], ["Mn", "1a", 0, 0, 0], ["C", "2i", 0.0593, 0.3701, 0.8647], ["C", "2i", 0.1018, 0.5117, 0.7705], ["C", "2i", 0.1628, 0.1981, 0.7153], ["C", "2i", 0.1655, 0.8013, 0.5637], ["C", "2i", 0.183, 0.4953, 0.639], ["C", "2i", 0.2147, 0.33, 0.6143], ["C", "2i", 0.2507, 0.1067, 0.2128], ["C", "2i", 0.2924, 0.611, 0.4044], ["C", "2i", 0.4243, 0.7233, 0.0548], ["O", "2i", 0.2836, 0.8198, 0.9568], ["S", "2i", 0.4088, 0.15, 0.3004]], "relaxed_in": "r²SCAN+rVV10", "starting_structure": "a measured one from the Crystallography Open Database"}, "values": {"mean_charges_e": {"N": -1.37, "H": 0.09, "Mn": 1.57, "C": 0.35, "O": -1.19, "S": 0.14}, "charges_of_unlike_sites_e": {"N1": -1.38, "N2": -1.45, "N3": -1.28, "H1": 0.07, "H2": 0.04, "H3": 0.08, "H4": 0.06, "H5": 0.04, "H6": 0.06, "H7": 0.08, "H8": 0.03, "H9": 0.05, "H10": 0.04, "H11": 0.59, "H12": 0.04, "H13": 0.03, "H14": 0.04, "C1": 0.52, "C2": -0.04, "C3": 0.53, "C4": 0.34, "C5": 0.5, "C6": -0.04, "C7": 0.52, "C8": 0.33, "C9": 0.46}, "mean_basin_volumes_Å3": {"N": 14.7, "H": 6.0, "Mn": 10.2, "C": 9.9, "O": 15.6, "S": 32.6}}, "ground_state": {"method": "r²SCAN+rVV10", "program": "our DFT code", "energy_above_hull_meV_per_atom": 181, "magnetic_order": "ferromagnetic", "kind_of_order_is_decided_in_this_method": false}, "notes_on_the_results": {"notes": ["The remaining notes are on the crystal's structure and ground state.", "Its volume ends 6% smaller than in the measured structure from which it began. The calculation leaves out thermal and zero-point expansion.", "The magnetic order is undecided, since the lowest states are too close to rank with confidence."]}, "run_times": {"this_property": ["Our DFT code, r²SCAN+rVV10 single point with Bader charges (57 atoms, 90 k-points, spin-polarised): 2.3 min on 16 vCPUs (Intel Xeon)."]}}